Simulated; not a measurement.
{"formula": "Na2VO2(PO4)", "space_group": "P2_1/c", "property": "spin–orbit splittings at the band edges", "method": {"name": "r²SCAN with spin–orbit coupling", "program": "dft", "known_error": "In our tests on 11 semiconductors with no atom heavier than tellurium, r²SCAN's split-off energies were typically 5% under the measured ones (in Carrier and Wei, arXiv:cond-mat/0403409), while its gaps are usually too narrow, and its spin splittings have had only one test against measurement (Sakano et al., arXiv:1205.3005)."}, "notes": ["The bands, and so the gap, were made self-consistent with spin–orbit coupling, with no atom moved.", "The crystal has an inversion, which with time reversal keeps every level twofold, so no band's spins are split.", "Coordinates of k are in the reciprocal axes of the conventional cell.", "The remaining notes are on the crystal's structure and ground state.", "In a chromate or an alkali metal's vanadate, the gap in r²SCAN can be too wide, as four were by 15 to 23% in our tests."], "values": {"r²SCAN_gap_without_the_coupling_eV": 3.65, "r²SCAN_gap_with_the_coupling_eV": 3.65, "valence_top_at": "zone-boundary point k = (0.5, 0, 0)", "conduction_bottom_at": "Γ", "valence_spin_splitting_meV": 0, "valence_spin_splitting_coefficient_α_eV_Å": 0, "conduction_spin_splitting_meV": 0, "conduction_spin_splitting_coefficient_α_eV_Å": 0}, "structure": {"cell": {"a": 6.15, "b": 12.471, "c": 8.052, "beta": 119.2}, "sites": [["Na", "4e", 0.1032, 0.1429, 0.4214], ["Na", "4e", 0.258, 0.0762, 0.0683], ["V", "4e", 0.4131, 0.7176, 0.6227], ["P", "4e", 0.2159, 0.6116, 0.8051], ["O", "4e", 0.0793, 0.5067, 0.7443], ["O", "4e", 0.0983, 0.6961, 0.6429], ["O", "4e", 0.2291, 0.6543, 0.9899], ["O", "4e", 0.3129, 0.2259, 0.2619], ["O", "4e", 0.4062, 0.6448, 0.453], ["O", "4e", 0.4815, 0.608, 0.8231]], "relaxed_in": "r²SCAN", "starting_structure": "a measured one from the Crystallography Open Database"}, "ground_state": {"method": "r²SCAN", "program": "dft", "energy_above_hull_meV_per_atom": 0, "magnetic_order": "none"}, "notes_on_the_results": {"notes": ["Without the coupling, neither edge is a threefold level that lies clear of the other bands, so no split-off energy is given."]}, "run_times": {"this_property": ["r²SCAN+SOC single point with band energies (40 atoms, 18 k-points, with a search for the band edges over many further k-points): 36 s on 16 vCPUs (AMD EPYC)."]}}